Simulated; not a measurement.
{"formula": "La2NiIrB2N2", "space_group": "P-4m2", "property": "orbital make-up of the electronic states", "method": {"name": "r²SCAN, with Löwdin's projections of the states", "program": "our DFT code", "known_error": "In our tests on 61 crystals, our DFT code and VASP agreed within 0.05 eV on a centre and 1 point on a share nine times in ten, but another choice of orbitals often changes a share by 10 to 60% of itself, and typically moves a centre by 0.1 eV, or by 0.3 for an early metal's d and 0.7 for a metal's p."}, "notes": ["Our DFT code projects the states on free atoms' orbitals, made orthogonal by Löwdin's method, and our own script averages over energy, so counts and shares are approximate.", "A shell's centre is the mean energy of the middle 80% of its filled states, over all its element's atoms, and its marks are the means around their 10% and 90% points. Its count includes its share of the bonds, so a formally empty shell has one too.", "What a shell has below the lowest energy that is counted, as in the 2s bands of N, O and F, is left out, so its count can be short.", "Energies are from the Fermi level, and states are counted down to −12 eV. A shell may have gaps between its marks, so its centre is a mean and needn't be a level. Weight in a distant band can pull a mark far out, and the centre too.", "Densities of states are of both spins, and are converged to about 5%, except beside narrow peaks and in dips. Those at the Fermi level are averaged over about 0.1 eV, so beside a steep edge they take in its tail.", "The rest of the states lies in shells that aren't named, such as most elements' outer s, or in no orbital, as between the atoms. Most metals' empty p shells aren't projected on, so their neighbours' counts and shares take in part of that weight.", "The d shell of La is wide enough to take in part of the neighbours' states, so its weight in the filled states and at the Fermi level can be too high.", "The f shell of La is empty in the free atom, so its count is mixed in from other states, and its weight in the filled states and at the Fermi level depends much on the projection.", "These states are calculated without spin–orbit coupling, which would split Ir 5d."], "values": {"filled_shells": {"La 5d": {"electrons_per_atom": 1.7, "centre_eV": -3.55, "lower_mark_eV": -6.9, "upper_mark_eV": -0.6}, "La 4f": {"electrons_per_atom": 0.2, "centre_eV": -2.91, "lower_mark_eV": -6.1, "upper_mark_eV": -0.5}, "Ni 3d": {"electrons_per_atom": 8.8, "centre_eV": -2.45, "lower_mark_eV": -4.4, "upper_mark_eV": -1.6}, "Ir 5d": {"electrons_per_atom": 7.8, "centre_eV": -3.79, "lower_mark_eV": -6.6, "upper_mark_eV": -1.7}, "B 2p": {"electrons_per_atom": 2.2, "centre_eV": -4.85, "lower_mark_eV": -7.3, "upper_mark_eV": -1.5}, "N 2p": {"electrons_per_atom": 3.9, "centre_eV": -4.08, "lower_mark_eV": -6.4, "upper_mark_eV": -2.2}}, "states_at_the_fermi_level_per_eV_per_atom": 0.26, "mean_states_per_eV_per_atom_in_ranges_from_the_fermi_level": {"−1.5 to 0 eV": 0.21, "−0.3 to 0 eV": 0.21, "0 to 0.3 eV": 0.3, "0 to 1.5 eV": 0.43}, "shares_at_the_fermi_level_percent": {"La 5d": 37, "Ir 5d": 13, "B 2p": 11, "Ni 3d": 11, "N 2p": 8, "La 4f": 7, "the rest": 14}, "states_at_the_fermi_level_per_eV_per_atom_of_its_element": {"La 5d": 0.38, "La 4f": 0.071, "Ni 3d": 0.22, "Ir 5d": 0.28, "B 2p": 0.11, "N 2p": 0.08}}, "structure": {"cell": {"a": 3.752, "c": 7.679}, "sites": [["La", "2g", 0, 0.5, 0.3293], ["Ni", "1a", 0, 0, 0], ["Ir", "1b", 0.5, 0.5, 0], ["B", "2g", 0, 0.5, 0.8538], ["N", "2g", 0, 0.5, 0.6612]], "relaxed_in": "r²SCAN", "starting_structure": "a calculated one from the Open Quantum Materials Database"}, "ground_state": {"method": "r²SCAN", "program": "our DFT code", "energy_above_hull_meV_per_atom": 0, "magnetic_order": "none"}, "notes_on_the_results": {"notes": ["Within 1.5 eV of the Fermi level the density of states, per eV and atom and averaged over about 0.1 eV, is highest (0.49) at +1.35 eV. Within 1.5 eV of the Fermi level it is lowest (0.17) at −0.30 eV."]}, "run_times": {"this_property": ["Our DFT code, r²SCAN single point with density of states (8 atoms, 500 k-points, 2,916-point k-mesh for the density of states): 17 s on 16 vCPUs (AMD EPYC)."]}}